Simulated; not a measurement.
{"material": "CaSi on ZnTe(001)", "family": "semiconductors under one contact", "design": {"semiconductor": "ZnTe", "face": "(001)", "contact": "CaSi"}, "name": "CaSi on ZnTe(001)", "semiconductor": "ZnTe", "semiconductor_face": "(001)", "contact": "CaSi", "contact_structure": "CrB type", "contact_space_group": "Cmcm", "spin": "none, so any magnetic order is left out", "terminating_element": null, "segregated_element": null, "method": "Periodic cells of alternating semiconductor and contact, each with two interfaces and its own orientation of the contact, which takes the strain. The learned potential PET-MAD chose each cell's endings and arrangement. Our DFT code then relaxed all but the semiconductor's middle in r²SCAN (PAW, 480 eV). A barrier joins r²SCAN's Fermi level to the bulk's HSE06 band edges through the electrostatic potential in that middle, with spin–orbit coupling in the valence edge. It and the interface energy are means of the cell's two interfaces. The interface energy is against the bulk semiconductor and the strained contact, whose strain energy is the learned potential's, at the chemical potentials given, which are in the middle of any range that is left free, and against the pure element for any added atoms. That with no reservoir has each cell at the potentials that favour it least, of those that the two crystals allow. A relaxation has settled once its forces are under 0.12 eV/Å and the next step promises under 0.03 eV, or once they are under 0.35 eV/Å and two steps have gained under 0.03 eV.", "check_against_measurements": {"summary": "The calculated electron barriers were compared with 84 published values, for cleanly laid metals and a few silicides on 16 semiconductors, and their difference between two semiconductors under one contact was 0.42 eV off (root mean square), or 0.38 eV without two partly finished cases. Diamond, SiC, GaN and ZnO were then set aside, as their barriers had been 0.6 to 1.2 eV off in separate checks of changing the contact, and on the other eleven it was 0.30 eV off, against 0.58 eV for predicting none, with barriers that were 0.16 eV too low on average, and nearly 0.4 eV on ZnS, ZnTe and CdTe. The difference between two contacts on one III–V crystal was worse than predicting none, and so was that between two nitrides or other such compounds on Si or Ge. On Ge, counting a later comparison, six of the seven contacts that were calculated under 0.35 eV measure 0.49 to 0.60. The ordered alloys, InAs, GaSb, AlSb, AlP, BP, BAs, BeTe, CdSe, the polar faces of CdS, compound contacts on any of these but Si and Ge, hole barriers, interface energies and the effect of changing the face are unchecked.", "properties": {"electron barrier": {"bar": "missed, with an error in a change of 0.42 eV, against a bar of 0.40 and 1.50 for predicting no change, once two partly finished cases are counted", "least_change_taken_as_resolved": "0.45 eV"}}, "failed": {"a barrier's change between two contacts on one III–V crystal": "an error in a change of 0.22 eV, against a bar of 0.40 and 0.17 for predicting no change", "a barrier's change between two nitrides or other such compounds on Si or Ge": "an error in a change of 0.36 eV, against a bar of 0.40 and 0.26 for predicting no change"}}, "notes": ["every interface is clean and at 0 K; the search lets the outer 3 to 4 Å of each crystal mix, which for a reactive metal can take up most or all of the contact, as that may be only 11 Å thick", "the search is short and can miss the lowest arrangement, and the barriers have no image lowering or band bending", "the k-mesh is shifted to leave out the zone's centre, so states at a band's very edge aren't sampled; a negative barrier means that the Fermi level lies in the band, and its size is rough", "VASP supplied the band edges' small steps from the k-mesh to the true extrema, and the spin–orbit shift"], "caution": "Some of these results are doubtful; see the notes after them.", "electron_barrier_eV": 0.64, "hole_barrier_eV": 1.32, "hse06_band_gap_eV": 1.96, "interface_energy_J_per_m2": -0.65, "interface_energy_with_no_reservoir_J_per_m2": 0.06, "values_are": "means over the cells", "cells_without_a_result": 0, "barrier_standard_error_eV": 0.22, "barrier_standard_error_is": "from the difference between a cell's two interfaces", "chemical_potentials_against_the_elements_eV": {"Zn": -0.57, "Te": -0.57, "Ca": -0.61, "Si": -0.61}, "cells": [{"contact_face": "(110)", "contact_strains_percent": [-0.2, -0.8], "area_angstrom2": 112.2, "formula": "Ca41Si30Te54Zn47", "electron_barrier_eV": 0.22, "hole_barrier_eV": 1.74, "interface_energy_J_per_m2": -0.58, "rough_electron_barriers_at_the_semiconductors_upper_and_lower_faces_from_the_field_in_its_middle_eV": [0.39, 0.05], "k_mesh": [4, 2, 1], "largest_force_eV_per_angstrom": 0.055, "relaxation_settled": true, "thickest_mixed_layer_angstrom": 1.7, "contact_atoms": 71, "contact_atoms_over_3.6_angstrom_from_the_semiconductors": 50, "structure_from_the_learned_potential": {"lattice_angstrom": [[4.324, 8.647, 0.0], [-8.647, 8.647, 0.0], [3.658, -4.501, 42.265]], "species": ["Si", "Si", "Si", "Si", "Si", "Si", "Si", "Si", "Si", "Si", "Ca", "Ca", "Ca", "Ca", "Ca", "Ca", "Ca", "Te", "Te", "Te", "Te", "Te", "Te", "Ca", "Ca", "Ca", "Ca", "Zn", "Zn", "Zn", "Zn", "Zn", "Zn", "Te", "Te", "Te", "Te", "Te", "Te", "Zn", "Zn", "Zn", "Zn", "Zn", "Zn", "Te", "Te", "Te", "Te", "Te", "Te", "Zn", "Zn", "Zn", "Zn", "Zn", "Zn", "Te", "Te", "Te", "Te", "Te", "Te", "Zn", "Zn", "Zn", "Zn", "Zn", "Zn", "Te", "Te", "Te", "Te", "Te", "Te", "Zn", "Zn", "Zn", "Zn", "Zn", "Zn", "Te", "Te", "Te", "Te", "Te", "Te", "Zn", "Zn", "Zn", "Zn", "Zn", "Zn", "Te", "Te", "Te", "Te", "Te", "Te", "Zn", "Zn", "Zn", "Zn", "Zn", "Zn", "Te", "Te", "Te", "Te", "Te", "Te", "Zn", "Zn", "Zn", "Zn", "Zn", "Ca", "Te", "Te", "Te", "Te", "Te", "Te", "Ca", "Ca", "Ca", "Ca", "Ca", "Ca", "Ca", "Ca", "Ca", "Si", "Si", "Si", "Si", "Si", "Si", "Si", "Si", "Si", "Si", "Ca", "Ca", "Ca", "Ca", "Ca", "Ca", "Ca", "Ca", "Ca", "Ca", "Si", "Si", "Si", "Si", "Si", "Si", "Si", "Si", "Si", "Si", "Ca", "Ca", "Ca", "Ca", "Ca", "Ca", "Ca", "Ca", "Ca", "Ca"], "cartesian_positions_angstrom": [[-1.312, 10.971, -18.334], [-2.144, 4.069, -18.336], [-3.897, 16.112, -18.268], [1.313, 5.742, -18.243], [-4.727, 9.274, -18.237], [-1.023, 6.148, -17.836], [-3.618, 11.344, -17.794], [-7.114, 9.575, -17.699], [2.439, 7.827, -17.665], [-0.14, 13.016, -17.609], [-5.748, 6.975, -16.804], [1.081, 10.432, -16.72], [-2.307, 8.813, -16.452], [-4.994, 13.843, -16.42], [0.094, 3.709, -16.348], [-0.017, 0.085, -15.198], [-4.207, 4.531, -14.297], [-6.351, 11.166, -14.102], [-1.929, 2.356, -14.055], [-2.354, 15.211, -13.968], [-1.932, 6.694, -13.953], [-1.986, 10.829, -13.868], [2.172, 6.584, -13.703], [-4.386, 8.697, -13.076], [-4.172, 13.021, -12.695], [0.168, 8.924, -12.614], [0.022, 4.35, -12.501], [-3.031, 6.403, -11.409], [0.016, 1.643, -11.418], [-5.436, 6.387, -11.328], [-5.573, 10.786, -11.267], [-3.092, 10.711, -11.173], [2.324, 6.565, -11.12], [-2.168, 4.218, -10.147], [-6.47, 8.564, -10.003], [-2.088, 8.564, -10.011], [-2.203, 12.957, -9.996], [2.096, 8.814, -9.981], [-6.478, 12.953, -9.886], [-4.25, 4.302, -8.475], [-4.315, 8.603, -8.405], [-0.194, 4.349, -8.412], [-8.645, 8.675, -8.412], [0.019, 8.644, -8.324], [-4.251, 13.002, -8.302], [0.001, 2.184, -6.919], [-0.001, 6.472, -6.885], [-0.002, 10.835, -6.904], [-4.316, 6.445, -6.918], [-4.319, 10.785, -6.908], [-4.33, 15.18, -6.888], [-6.486, 6.486, -5.35], [-6.486, 10.809, -5.35], [2.162, 6.486, -5.35], [-2.162, 2.162, -5.35], [-2.162, 6.486, -5.35], [-2.162, 10.809, -5.35], [-6.486, 8.647, -3.822], [-6.486, 12.971, -3.822], [2.162, 8.647, -3.822], [-2.162, 4.324, -3.822], [-2.162, 8.647, -3.822], [-2.162, 12.971, -3.822], [-4.324, 4.324, -2.293], [-4.324, 8.647, -2.293], [-4.324, 12.971, -2.293], [4.324, 8.647, -2.293], [0.0, 4.324, -2.293], [0.0, 8.647, -2.293], [-4.324, 6.486, -0.764], [-4.324, 10.809, -0.764], [-4.324, 15.133, -0.764], [0.0, 2.162, -0.764], [0.0, 6.486, -0.764], [0.0, 10.809, -0.764], [-2.162, 2.162, 0.764], [-2.162, 6.486, 0.764], [-2.162, 10.809, 0.764], [-6.486, 6.486, 0.764], [-6.486, 10.809, 0.764], [2.162, 6.486, 0.764], [-2.162, 4.324, 2.293], [-2.162, 8.647, 2.293], [-2.162, 12.971, 2.293], [-6.486, 8.647, 2.293], [-6.486, 12.971, 2.293], [2.162, 8.647, 2.293], [4.324, 8.647, 3.822], [0.0, 4.324, 3.822], [0.0, 8.647, 3.822], [0.0, 12.971, 3.822], [-4.324, 8.647, 3.822], [-4.324, 12.971, 3.822], [0.0, 2.162, 5.35], [0.0, 6.486, 5.35], [0.0, 10.809, 5.35], [-4.324, 6.486, 5.35], [-4.324, 10.809, 5.35], [-4.324, 15.133, 5.35], [-6.486, 6.412, 6.807], [-6.48, 10.845, 6.848], [2.161, 6.466, 6.823], [2.15, 10.866, 6.858], [-2.156, 6.507, 6.87], [-2.158, 10.797, 6.917], [-6.499, 8.595, 8.244], [2.083, 8.635, 8.313], [-2.185, 4.365, 8.466], [-6.452, 13.018, 8.451], [-2.143, 8.611, 8.497], [-2.15, 13.014, 8.502], [4.292, 8.626, 9.611], [-0.004, 4.307, 9.916], [0.05, 8.536, 9.957], [-4.316, 4.423, 10.046], [-4.319, 13.243, 10.004], [-4.491, 8.404, 10.434], [0.388, 2.002, 11.218], [0.144, 10.777, 11.409], [-4.658, 15.518, 11.608], [0.04, 6.341, 11.779], [-4.059, 11.122, 11.818], [-4.393, 5.934, 12.235], [1.812, 3.807, 13.088], [-1.253, 8.824, 13.224], [-1.795, 1.774, 13.249], [-3.16, 13.73, 13.355], [-7.277, 8.56, 14.129], [2.13, 6.98, 14.3], [-1.512, 5.352, 14.319], [-0.404, 12.189, 14.361], [-4.026, 10.462, 14.742], [0.008, 2.665, 15.455], [0.816, 9.516, 15.528], [-5.232, 13.103, 15.554], [-2.684, 7.869, 15.616], [-6.116, 6.11, 15.718], [-2.374, 3.023, 16.023], [1.032, 4.805, 16.043], [-4.129, 15.205, 16.121], [-1.509, 9.966, 16.115], [-5.043, 8.201, 16.172], [-2.798, 12.542, 17.419], [3.252, 9.076, 17.333], [-3.692, 5.611, 17.436], [-6.317, 10.8, 17.376], [-0.244, 7.325, 17.378], [-5.771, 14.111, 18.506], [0.3, 10.641, 18.515], [-6.642, 7.184, 18.577], [-0.583, 3.724, 18.478], [-3.182, 8.914, 18.538], [1.594, 8.032, 19.741], [-0.992, 13.194, 19.805], [-7.931, 9.766, 19.743], [-1.864, 6.281, 19.779], [-4.465, 11.482, 19.76], [-0.758, 8.39, 20.307], [-3.347, 13.575, 20.342], [2.703, 10.132, 20.322], [-4.204, 6.647, 20.351], [-6.815, 11.863, 20.295], [-2.049, 10.949, 21.602], [-4.638, 16.16, 21.585], [-2.898, 4.037, 21.612], [-5.492, 9.228, 21.549], [0.551, 5.775, 21.547], [-4.996, 12.512, 22.713], [1.053, 9.047, 22.708], [-1.51, 14.259, 22.76], [0.239, 2.163, 22.711], [-2.401, 7.338, 22.758]]}, "structure_relaxed_in_r2scan": {"lattice_angstrom": [[4.324, 8.647, 0.0], [-8.647, 8.647, 0.0], [3.682, -4.534, 42.264]], "species": ["Si", "Si", "Si", "Si", "Si", "Si", "Si", "Si", "Si", "Si", "Ca", "Ca", "Ca", "Ca", "Ca", "Ca", "Ca", "Te", "Te", "Te", "Te", "Te", "Te", "Ca", "Ca", "Ca", "Ca", "Zn", "Zn", "Zn", "Zn", "Zn", "Zn", "Te", "Te", "Te", "Te", "Te", "Te", "Zn", "Zn", "Zn", "Zn", "Zn", "Zn", "Te", "Te", "Te", "Te", "Te", "Te", "Zn", "Zn", "Zn", "Zn", "Zn", "Zn", "Te", "Te", "Te", "Te", "Te", "Te", "Zn", "Zn", "Zn", "Zn", "Zn", "Zn", "Te", "Te", "Te", "Te", "Te", "Te", "Zn", "Zn", "Zn", "Zn", "Zn", "Zn", "Te", "Te", "Te", "Te", "Te", "Te", "Zn", "Zn", "Zn", "Zn", "Zn", "Zn", "Te", "Te", "Te", "Te", "Te", "Te", "Zn", "Zn", "Zn", "Zn", "Zn", "Zn", "Te", "Te", "Te", "Te", "Te", "Te", "Zn", "Zn", "Zn", "Zn", "Zn", "Ca", "Te", "Te", "Te", "Te", "Te", "Te", "Ca", "Ca", "Ca", "Ca", "Ca", "Ca", "Ca", "Ca", "Ca", "Si", "Si", "Si", "Si", "Si", "Si", "Si", "Si", "Si", "Si", "Ca", "Ca", "Ca", "Ca", "Ca", "Ca", "Ca", "Ca", "Ca", "Ca", "Si", "Si", "Si", "Si", "Si", "Si", "Si", "Si", "Si", "Si", "Ca", "Ca", "Ca", "Ca", "Ca", "Ca", "Ca", "Ca", "Ca", "Ca"], "cartesian_positions_angstrom": [[-1.321, 10.967, -18.32], [-2.162, 4.075, -18.344], [-3.901, 16.111, -18.241], [1.292, 5.76, -18.254], [-4.755, 9.282, -18.18], [-1.046, 6.147, -17.804], [-3.632, 11.359, -17.809], [-7.144, 9.599, -17.725], [2.433, 7.828, -17.688], [-0.141, 12.997, -17.601], [-5.756, 6.946, -16.8], [1.115, 10.384, -16.751], [-2.31, 8.797, -16.44], [-4.989, 13.801, -16.461], [0.108, 3.654, -16.381], [-0.022, 0.034, -15.226], [-4.191, 4.492, -14.449], [-6.331, 11.13, -14.051], [-1.943, 2.323, -14.052], [-2.299, 15.204, -13.91], [-1.924, 6.665, -13.884], [-1.968, 10.805, -13.802], [2.173, 6.55, -13.801], [-4.362, 8.711, -13.109], [-4.182, 13.032, -12.728], [0.198, 8.845, -12.655], [0.04, 4.346, -12.539], [-2.996, 6.41, -11.382], [-0.119, 1.668, -11.336], [-5.427, 6.415, -11.307], [-5.593, 10.797, -11.271], [-3.068, 10.724, -11.175], [2.323, 6.531, -11.235], [-2.168, 4.22, -10.107], [-6.449, 8.587, -9.994], [-2.117, 8.575, -9.957], [-2.185, 12.977, -9.982], [2.108, 8.734, -9.978], [-6.465, 12.97, -9.895], [-4.254, 4.29, -8.477], [-4.32, 8.614, -8.394], [-0.158, 4.352, -8.44], [-8.646, 8.692, -8.435], [0.023, 8.637, -8.347], [-4.254, 13.028, -8.333], [-0.002, 2.191, -6.892], [-0.003, 6.47, -6.871], [-0.0, 10.826, -6.88], [-4.318, 6.441, -6.895], [-4.319, 10.802, -6.888], [-4.325, 15.192, -6.872], [-6.486, 6.486, -5.35], [-6.486, 10.809, -5.35], [2.162, 6.486, -5.35], [-2.162, 2.162, -5.35], [-2.162, 6.486, -5.35], [-2.162, 10.809, -5.35], [-6.486, 8.647, -3.822], [-6.486, 12.971, -3.822], [2.162, 8.647, -3.822], [-2.162, 4.324, -3.822], [-2.162, 8.647, -3.822], [-2.162, 12.971, -3.822], [-4.324, 4.324, -2.293], [-4.324, 8.647, -2.293], [-4.324, 12.971, -2.293], [4.324, 8.647, -2.293], [0.0, 4.324, -2.293], [0.0, 8.647, -2.293], [-4.324, 6.486, -0.764], [-4.324, 10.809, -0.764], [-4.324, 15.133, -0.764], [0.0, 2.162, -0.764], [0.0, 6.486, -0.764], [0.0, 10.809, -0.764], [-2.162, 2.162, 0.764], [-2.162, 6.486, 0.764], [-2.162, 10.809, 0.764], [-6.486, 6.486, 0.764], [-6.486, 10.809, 0.764], [2.162, 6.486, 0.764], [-2.162, 4.324, 2.293], [-2.162, 8.647, 2.293], [-2.162, 12.971, 2.293], [-6.486, 8.647, 2.293], [-6.486, 12.971, 2.293], [2.162, 8.647, 2.293], [4.324, 8.647, 3.822], [0.0, 4.324, 3.822], [0.0, 8.647, 3.822], [0.0, 12.971, 3.822], [-4.324, 8.647, 3.822], [-4.324, 12.971, 3.822], [0.0, 2.162, 5.35], [0.0, 6.486, 5.35], [0.0, 10.809, 5.35], [-4.324, 6.486, 5.35], [-4.324, 10.809, 5.35], [-4.324, 15.133, 5.35], [-6.483, 6.404, 6.834], [-6.483, 10.855, 6.875], [2.164, 6.46, 6.848], [2.149, 10.865, 6.884], [-2.155, 6.515, 6.902], [-2.159, 10.788, 6.951], [-6.518, 8.598, 8.237], [2.078, 8.634, 8.314], [-2.19, 4.366, 8.446], [-6.444, 13.015, 8.432], [-2.16, 8.61, 8.506], [-2.159, 12.996, 8.473], [4.285, 8.638, 9.655], [-0.008, 4.331, 9.915], [0.05, 8.528, 9.983], [-4.331, 4.401, 10.062], [-4.313, 13.253, 10.048], [-4.544, 8.415, 10.5], [0.348, 2.055, 11.192], [0.162, 10.757, 11.407], [-4.64, 15.509, 11.594], [0.033, 6.352, 11.746], [-4.062, 11.141, 11.784], [-4.428, 5.909, 12.221], [1.813, 3.767, 13.148], [-1.253, 8.844, 13.258], [-1.784, 1.763, 13.287], [-3.164, 13.732, 13.378], [-7.332, 8.635, 14.25], [2.13, 7.004, 14.332], [-1.506, 5.362, 14.352], [-0.413, 12.2, 14.395], [-4.057, 10.468, 14.724], [0.02, 2.679, 15.459], [0.796, 9.51, 15.537], [-5.226, 13.093, 15.574], [-2.685, 7.868, 15.64], [-6.102, 6.097, 15.744], [-2.383, 3.022, 16.019], [1.042, 4.81, 16.049], [-4.106, 15.17, 16.148], [-1.532, 9.968, 16.126], [-5.034, 8.19, 16.183], [-2.786, 12.515, 17.41], [3.258, 9.063, 17.281], [-3.681, 5.584, 17.438], [-6.309, 10.779, 17.344], [-0.236, 7.307, 17.362], [-5.776, 14.107, 18.507], [0.299, 10.634, 18.496], [-6.642, 7.172, 18.58], [-0.583, 3.719, 18.455], [-3.184, 8.911, 18.537], [1.596, 8.028, 19.744], [-0.996, 13.19, 19.832], [-7.938, 9.762, 19.737], [-1.863, 6.267, 19.805], [-4.468, 11.485, 19.762], [-0.75, 8.377, 20.29], [-3.349, 13.558, 20.341], [2.704, 10.118, 20.311], [-4.201, 6.639, 20.344], [-6.809, 11.837, 20.302], [-2.035, 10.92, 21.594], [-4.633, 16.128, 21.574], [-2.885, 4.008, 21.613], [-5.487, 9.212, 21.55], [0.562, 5.757, 21.549], [-4.994, 12.486, 22.72], [1.062, 9.023, 22.705], [-1.502, 14.238, 22.758], [0.238, 2.142, 22.719], [-2.39, 7.321, 22.747]]}}, {"contact_face": "(110)", "contact_strains_percent": [5.2, 4.5], "area_angstrom2": 74.8, "formula": "Ca24Si18Te36Zn31", "electron_barrier_eV": 1.14, "hole_barrier_eV": 0.82, "interface_energy_J_per_m2": -0.8, "rough_electron_barriers_at_the_semiconductors_upper_and_lower_faces_from_the_field_in_its_middle_eV": [1.51, 0.76], "k_mesh": [4, 2, 1], "largest_force_eV_per_angstrom": 0.081, "relaxation_settled": true, "thickest_mixed_layer_angstrom": 3.5, "contact_atoms": 42, "contact_atoms_over_3.6_angstrom_from_the_semiconductors": 22, "structure_from_the_learned_potential": {"lattice_angstrom": [[4.324, 4.324, 0.0], [-8.647, 8.647, 0.0], [-1.851, -1.866, 41.321]], "species": ["Si", "Si", "Si", "Si", "Si", "Si", "Ca", "Ca", "Ca", "Zn", "Te", "Zn", "Te", "Ca", "Te", "Te", "Ca", "Ca", "Zn", "Zn", "Te", "Te", "Te", "Te", "Zn", "Zn", "Zn", "Zn", "Te", "Te", "Te", "Te", "Zn", "Zn", "Zn", "Zn", "Te", "Te", "Te", "Te", "Zn", "Zn", "Zn", "Zn", "Te", "Te", "Te", "Te", "Zn", "Zn", "Zn", "Zn", "Te", "Te", "Te", "Te", "Zn", "Zn", "Zn", "Zn", "Te", "Te", "Te", "Te", "Zn", "Zn", "Zn", "Zn", "Te", "Te", "Te", "Te", "Zn", "Zn", "Ca", "Ca", "Te", "Te", "Te", "Te", "Ca", "Ca", "Zn", "Ca", "Ca", "Si", "Si", "Si", "Si", "Si", "Si", "Ca", "Ca", "Ca", "Ca", "Ca", "Ca", "Si", "Si", "Si", "Si", "Si", "Si", "Ca", "Ca", "Ca", "Ca", "Ca", "Ca"], "cartesian_positions_angstrom": [[-4.292, 11.532, -17.766], [1.477, 5.8, -17.618], [-1.423, 8.621, -17.591], [-3.868, 9.106, -17.228], [-0.945, 6.205, -17.114], [1.975, 3.347, -17.007], [-0.148, 1.128, -16.085], [-6.116, 6.991, -15.99], [-3.277, 3.954, -15.911], [-5.381, 10.244, -15.624], [-4.077, 6.282, -13.844], [-6.647, 9.19, -13.736], [-3.729, 11.148, -13.334], [-2.061, 8.522, -13.275], [0.406, 6.598, -13.182], [-0.232, 2.117, -13.124], [2.171, 3.945, -13.133], [-1.856, 4.686, -12.622], [1.982, 6.47, -10.902], [-2.453, 10.906, -10.859], [-6.454, 8.946, -10.105], [-2.182, 8.503, -10.072], [2.174, 4.125, -9.959], [-2.166, 4.416, -9.704], [-8.562, 8.66, -8.473], [-4.388, 8.66, -8.471], [-0.126, 8.663, -8.352], [0.083, 4.282, -8.313], [0.004, 2.115, -6.864], [-0.001, 6.487, -6.872], [-4.345, 6.522, -6.901], [-4.301, 10.819, -6.923], [-2.162, 10.809, -5.35], [2.162, 2.162, -5.35], [2.162, 6.486, -5.35], [-2.162, 6.486, -5.35], [-6.486, 8.647, -3.822], [2.162, 4.324, -3.822], [-2.162, 4.324, -3.822], [-2.162, 8.647, -3.822], [0.0, 8.647, -2.293], [-4.324, 8.647, -2.293], [4.324, 4.324, -2.293], [0.0, 4.324, -2.293], [-4.324, 6.486, -0.764], [-4.324, 10.809, -0.764], [0.0, 2.162, -0.764], [0.0, 6.486, -0.764], [2.162, 6.486, 0.764], [-2.162, 6.486, 0.764], [-2.162, 10.809, 0.764], [2.162, 2.162, 0.764], [-2.162, 4.324, 2.293], [-2.162, 8.647, 2.293], [-6.486, 8.647, 2.293], [2.162, 4.324, 2.293], [4.324, 4.324, 3.822], [0.0, 4.324, 3.822], [0.0, 8.647, 3.822], [-4.324, 8.647, 3.822], [0.0, 2.162, 5.35], [0.0, 6.486, 5.35], [-4.324, 6.486, 5.35], [-4.324, 10.809, 5.35], [-2.174, 10.686, 6.898], [2.158, 2.14, 6.824], [2.161, 6.644, 6.831], [-2.155, 6.467, 6.975], [2.238, 4.392, 8.161], [-1.946, 4.309, 8.504], [-6.622, 8.608, 8.343], [-2.165, 8.632, 8.623], [-4.506, 8.846, 9.802], [-0.111, 0.044, 9.881], [-4.008, 4.391, 10.726], [0.61, 4.057, 10.61], [-5.112, 10.892, 11.332], [-0.785, 1.658, 11.941], [-5.167, 7.104, 11.978], [-1.223, 6.168, 12.058], [-3.033, 9.534, 13.08], [-6.783, 9.42, 13.666], [0.121, 7.237, 14.134], [-0.906, 3.693, 14.212], [-3.532, 6.212, 14.395], [-4.488, 11.284, 15.424], [1.267, 5.585, 15.617], [-1.566, 8.471, 15.621], [1.724, 3.108, 15.866], [-4.066, 8.892, 15.963], [-1.102, 6.052, 16.214], [-6.226, 6.783, 17.134], [-0.412, 0.952, 17.117], [-3.284, 3.846, 17.24], [-5.291, 10.549, 18.322], [0.514, 4.743, 18.426], [-2.415, 7.671, 18.425], [-7.454, 8.371, 19.522], [-1.683, 2.584, 19.581], [-4.58, 5.473, 19.58], [-2.684, 10.263, 20.074], [3.101, 4.495, 20.11], [0.216, 7.374, 20.148], [-4.858, 8.059, 21.272], [0.886, 2.317, 21.325], [-1.99, 5.18, 21.314], [-3.932, 11.866, 22.414], [1.814, 6.128, 22.505], [-1.054, 8.966, 22.474]]}, "structure_relaxed_in_r2scan": {"lattice_angstrom": [[4.324, 4.324, 0.0], [-8.647, 8.647, 0.0], [-1.863, -1.912, 41.295]], "species": ["Si", "Si", "Si", "Si", "Si", "Si", "Ca", "Ca", "Ca", "Zn", "Te", "Zn", "Te", "Ca", "Te", "Te", "Ca", "Ca", "Zn", "Zn", "Te", "Te", "Te", "Te", "Zn", "Zn", "Zn", "Zn", "Te", "Te", "Te", "Te", "Zn", "Zn", "Zn", "Zn", "Te", "Te", "Te", "Te", "Zn", "Zn", "Zn", "Zn", "Te", "Te", "Te", "Te", "Zn", "Zn", "Zn", "Zn", "Te", "Te", "Te", "Te", "Zn", "Zn", "Zn", "Zn", "Te", "Te", "Te", "Te", "Zn", "Zn", "Zn", "Zn", "Te", "Te", "Te", "Te", "Zn", "Zn", "Ca", "Ca", "Te", "Te", "Te", "Te", "Ca", "Ca", "Zn", "Ca", "Ca", "Si", "Si", "Si", "Si", "Si", "Si", "Ca", "Ca", "Ca", "Ca", "Ca", "Ca", "Si", "Si", "Si", "Si", "Si", "Si", "Ca", "Ca", "Ca", "Ca", "Ca", "Ca"], "cartesian_positions_angstrom": [[-4.245, 11.608, -17.796], [1.503, 5.815, -17.604], [-1.443, 8.666, -17.586], [-3.846, 9.21, -17.18], [-0.932, 6.258, -17.075], [2.073, 3.392, -16.905], [-0.077, 1.2, -16.003], [-6.119, 7.055, -15.932], [-3.279, 4.0, -15.898], [-5.486, 10.132, -15.532], [-4.147, 6.274, -13.761], [-6.59, 9.128, -13.545], [-3.806, 11.101, -13.367], [-2.103, 8.487, -13.392], [0.393, 6.602, -13.176], [-0.222, 2.089, -13.006], [2.146, 3.948, -13.232], [-1.867, 4.683, -12.636], [2.01, 6.448, -10.938], [-2.473, 10.886, -10.94], [-6.453, 8.903, -10.111], [-2.186, 8.499, -10.102], [2.163, 4.109, -9.968], [-2.16, 4.388, -9.709], [-8.582, 8.651, -8.49], [-4.372, 8.651, -8.489], [-0.131, 8.661, -8.386], [0.089, 4.277, -8.323], [0.008, 2.104, -6.864], [-0.005, 6.488, -6.873], [-4.345, 6.515, -6.905], [-4.304, 10.808, -6.925], [-2.162, 10.809, -5.35], [2.162, 2.162, -5.35], [2.162, 6.486, -5.35], [-2.162, 6.486, -5.35], [-6.486, 8.647, -3.822], [2.162, 4.324, -3.822], [-2.162, 4.324, -3.822], [-2.162, 8.647, -3.822], [0.0, 8.647, -2.293], [-4.324, 8.647, -2.293], [4.324, 4.324, -2.293], [0.0, 4.324, -2.293], [-4.324, 6.486, -0.764], [-4.324, 10.809, -0.764], [0.0, 2.162, -0.764], [0.0, 6.486, -0.764], [2.162, 6.486, 0.764], [-2.162, 6.486, 0.764], [-2.162, 10.809, 0.764], [2.162, 2.162, 0.764], [-2.162, 4.324, 2.293], [-2.162, 8.647, 2.293], [-6.486, 8.647, 2.293], [2.162, 4.324, 2.293], [4.324, 4.324, 3.822], [0.0, 4.324, 3.822], [0.0, 8.647, 3.822], [-4.324, 8.647, 3.822], [0.0, 2.162, 5.35], [0.0, 6.486, 5.35], [-4.324, 6.486, 5.35], [-4.324, 10.809, 5.35], [-2.178, 10.68, 6.909], [2.156, 2.139, 6.834], [2.158, 6.656, 6.844], [-2.158, 6.467, 6.989], [2.239, 4.395, 8.153], [-1.955, 4.315, 8.51], [-6.607, 8.606, 8.338], [-2.15, 8.631, 8.621], [-4.495, 8.84, 9.805], [-0.104, 0.04, 9.863], [-3.988, 4.364, 10.786], [0.624, 4.073, 10.615], [-5.102, 10.894, 11.313], [-0.756, 1.665, 11.926], [-5.163, 7.098, 11.98], [-1.184, 6.174, 12.073], [-3.056, 9.546, 13.098], [-6.792, 9.412, 13.67], [0.247, 7.351, 14.079], [-0.928, 3.69, 14.194], [-3.561, 6.186, 14.394], [-4.523, 11.231, 15.433], [1.287, 5.545, 15.599], [-1.603, 8.491, 15.586], [1.698, 3.098, 15.929], [-4.067, 8.861, 16.055], [-1.066, 6.084, 16.208], [-6.252, 6.772, 17.111], [-0.417, 0.93, 17.102], [-3.28, 3.83, 17.2], [-5.308, 10.528, 18.331], [0.501, 4.736, 18.421], [-2.42, 7.655, 18.422], [-7.499, 8.322, 19.503], [-1.702, 2.57, 19.556], [-4.592, 5.459, 19.542], [-2.654, 10.262, 20.113], [3.096, 4.513, 20.156], [0.222, 7.388, 20.153], [-4.855, 8.072, 21.27], [0.898, 2.329, 21.32], [-1.979, 5.176, 21.342], [-3.935, 11.858, 22.449], [1.816, 6.133, 22.526], [-1.045, 8.972, 22.489]]}}, {"contact_face": "(021)", "contact_strains_percent": [3.3, 0.2], "area_angstrom2": 93.5, "formula": "Ca33Si24Te40Zn35", "electron_barrier_eV": 0.59, "hole_barrier_eV": 1.37, "interface_energy_J_per_m2": -0.54, "rough_electron_barriers_at_the_semiconductors_upper_and_lower_faces_from_the_field_in_its_middle_eV": [1.15, 0.03], "k_mesh": [4, 4, 1], "largest_force_eV_per_angstrom": 0.093, "relaxation_settled": true, "thickest_mixed_layer_angstrom": 1.5, "contact_atoms": 57, "contact_atoms_over_3.6_angstrom_from_the_semiconductors": 41, "structure_from_the_learned_potential": {"lattice_angstrom": [[4.324, 8.647, 0.0], [-8.647, 4.324, 0.0], [-1.669, -3.217, 39.173]], "species": ["Ca", "Ca", "Ca", "Si", "Si", "Si", "Si", "Si", "Si", "Ca", "Ca", "Ca", "Ca", "Ca", "Ca", "Ca", "Ca", "Te", "Te", "Te", "Te", "Te", "Zn", "Zn", "Zn", "Zn", "Zn", "Te", "Te", "Te", "Te", "Te", "Zn", "Zn", "Zn", "Zn", "Zn", "Te", "Te", "Te", "Te", "Te", "Zn", "Zn", "Zn", "Zn", "Zn", "Te", "Te", "Te", "Te", "Te", "Zn", "Zn", "Zn", "Zn", "Zn", "Te", "Te", "Te", "Te", "Te", "Zn", "Zn", "Zn", "Zn", "Zn", "Te", "Te", "Te", "Te", "Te", "Zn", "Zn", "Zn", "Zn", "Zn", "Te", "Te", "Te", "Te", "Te", "Zn", "Zn", "Zn", "Zn", "Te", "Ca", "Te", "Te", "Te", "Te", "Zn", "Ca", "Ca", "Ca", "Ca", "Ca", "Ca", "Si", "Si", "Si", "Si", "Si", "Si", "Ca", "Ca", "Ca", "Ca", "Ca", "Ca", "Si", "Si", "Si", "Si", "Si", "Si", "Ca", "Ca", "Ca", "Ca", "Ca", "Ca", "Si", "Si", "Si", "Si", "Si", "Si", "Ca", "Ca", "Ca"], "cartesian_positions_angstrom": [[-0.756, 0.909, -15.767], [-5.07, 6.627, -15.737], [-0.793, 8.064, -15.702], [-3.506, 1.879, -14.627], [0.76, 3.303, -14.571], [-3.453, 9.012, -14.532], [-4.247, 4.15, -13.933], [0.048, 5.617, -13.734], [-4.197, 11.242, -13.684], [1.761, 8.031, -13.15], [-6.939, 5.121, -12.929], [-5.909, 8.861, -12.831], [-2.739, 6.454, -12.652], [-1.605, 3.059, -12.619], [-1.399, 10.519, -12.511], [0.129, 6.377, -10.43], [-4.394, 10.86, -10.4], [-2.205, 8.551, -10.159], [2.137, 8.895, -10.172], [-6.452, 4.277, -10.04], [-2.19, 4.394, -9.967], [-6.469, 8.395, -9.9], [-0.026, 8.818, -8.475], [-4.342, 4.328, -8.451], [-8.588, 4.485, -8.454], [-0.076, 4.216, -8.353], [-4.291, 8.492, -8.348], [-0.005, 10.852, -6.898], [-4.322, 6.412, -6.851], [-4.332, 10.825, -7.013], [-0.006, 2.153, -6.828], [0.022, 6.543, -7.004], [2.162, 6.486, -5.35], [-2.162, 2.162, -5.35], [-2.162, 6.486, -5.35], [-2.162, 10.809, -5.35], [-6.486, 6.486, -5.35], [2.162, 8.647, -3.822], [-2.162, 4.324, -3.822], [-2.162, 8.647, -3.822], [-6.486, 4.324, -3.822], [-6.486, 8.647, -3.822], [-4.324, 8.647, -2.293], [0.0, 0.0, -2.293], [0.0, 4.324, -2.293], [0.0, 8.647, -2.293], [-4.324, 4.324, -2.293], [-4.324, 10.809, -0.764], [0.0, 2.162, -0.764], [0.0, 6.486, -0.764], [0.0, 10.809, -0.764], [-4.324, 6.486, -0.764], [-2.162, 6.486, 0.764], [-2.162, 10.809, 0.764], [-6.486, 6.486, 0.764], [2.162, 6.486, 0.764], [-2.162, 2.162, 0.764], [-2.162, 8.647, 2.293], [-6.486, 4.324, 2.293], [-6.486, 8.647, 2.293], [2.162, 8.647, 2.293], [-2.162, 4.324, 2.293], [0.0, 4.324, 3.822], [0.0, 8.647, 3.822], [-4.324, 4.324, 3.822], [-4.324, 8.647, 3.822], [-8.647, 4.324, 3.822], [0.0, 6.486, 5.35], [0.0, 10.809, 5.35], [-4.324, 6.486, 5.35], [-4.324, 10.809, 5.35], [0.0, 2.162, 5.35], [-6.49, 6.454, 6.865], [2.167, 6.619, 6.926], [-2.15, 2.05, 6.871], [-2.164, 6.507, 6.852], [-2.18, 10.802, 6.827], [-2.09, 4.304, 8.336], [-6.515, 4.277, 8.386], [-6.496, 8.65, 8.371], [-2.233, 8.672, 8.403], [2.29, 8.697, 8.497], [0.026, 8.857, 9.721], [-4.259, 4.174, 9.713], [0.007, 4.484, 9.859], [-4.412, 8.382, 9.902], [-0.286, 6.746, 11.354], [-7.137, 4.476, 11.362], [-4.303, 6.186, 11.42], [-0.063, 10.817, 11.646], [-4.533, 10.404, 11.772], [0.28, 2.95, 11.955], [1.821, 7.091, 12.807], [-1.494, 8.691, 13.65], [-5.722, 7.504, 13.777], [-1.524, 1.48, 13.809], [-4.451, 4.132, 14.014], [-0.411, 5.229, 14.066], [-4.399, 11.155, 14.601], [-7.23, 4.959, 15.086], [1.425, 7.726, 15.166], [-2.903, 6.353, 15.332], [0.582, 10.057, 15.839], [0.604, 2.847, 15.879], [-3.674, 8.575, 15.95], [-2.114, 3.844, 17.023], [2.185, 5.239, 17.031], [-2.033, 11.052, 17.05], [-0.946, 7.6, 17.163], [3.39, 9.099, 17.171], [-5.285, 6.162, 17.144], [0.643, 2.824, 18.332], [-3.683, 8.63, 18.361], [0.654, 10.014, 18.298], [-0.1, 5.057, 19.043], [-4.436, 10.87, 18.991], [-4.416, 3.622, 19.018], [-7.147, 4.618, 20.136], [-2.832, 6.053, 20.126], [1.482, 7.494, 20.123], [-1.695, 9.843, 20.34], [-1.698, 2.632, 20.33], [-6.009, 8.398, 20.337], [-0.097, 5.038, 21.489], [-4.429, 10.843, 21.449], [-4.416, 3.617, 21.457], [-0.841, 7.29, 22.124], [3.464, 8.768, 22.15], [-5.158, 5.86, 22.171], [0.761, 2.518, 23.26], [-3.585, 8.278, 23.305], [0.732, 9.771, 23.301]]}, "structure_relaxed_in_r2scan": {"lattice_angstrom": [[4.324, 8.647, 0.0], [-8.647, 4.324, 0.0], [-1.698, -3.129, 39.25]], "species": ["Ca", "Ca", "Ca", "Si", "Si", "Si", "Si", "Si", "Si", "Ca", "Ca", "Ca", "Ca", "Ca", "Ca", "Ca", "Ca", "Te", "Te", "Te", "Te", "Te", "Zn", "Zn", "Zn", "Zn", "Zn", "Te", "Te", "Te", "Te", "Te", "Zn", "Zn", "Zn", "Zn", "Zn", "Te", "Te", "Te", "Te", "Te", "Zn", "Zn", "Zn", "Zn", "Zn", "Te", "Te", "Te", "Te", "Te", "Zn", "Zn", "Zn", "Zn", "Zn", "Te", "Te", "Te", "Te", "Te", "Zn", "Zn", "Zn", "Zn", "Zn", "Te", "Te", "Te", "Te", "Te", "Zn", "Zn", "Zn", "Zn", "Zn", "Te", "Te", "Te", "Te", "Te", "Zn", "Zn", "Zn", "Zn", "Te", "Ca", "Te", "Te", "Te", "Te", "Zn", "Ca", "Ca", "Ca", "Ca", "Ca", "Ca", "Si", "Si", "Si", "Si", "Si", "Si", "Ca", "Ca", "Ca", "Ca", "Ca", "Ca", "Si", "Si", "Si", "Si", "Si", "Si", "Ca", "Ca", "Ca", "Ca", "Ca", "Ca", "Si", "Si", "Si", "Si", "Si", "Si", "Ca", "Ca", "Ca"], "cartesian_positions_angstrom": [[-0.72, 0.836, -15.786], [-5.055, 6.547, -15.755], [-0.762, 8.01, -15.695], [-3.471, 1.856, -14.716], [0.814, 3.205, -14.644], [-3.477, 8.978, -14.607], [-4.236, 4.089, -13.952], [0.058, 5.589, -13.731], [-4.187, 11.193, -13.719], [1.768, 8.012, -13.174], [-6.923, 5.026, -12.966], [-5.909, 8.781, -12.849], [-2.704, 6.47, -12.72], [-1.574, 3.053, -12.644], [-1.363, 10.345, -12.604], [0.084, 6.413, -10.579], [-4.352, 10.9, -10.49], [-2.24, 8.561, -10.151], [2.119, 8.889, -10.202], [-6.463, 4.335, -10.013], [-2.173, 4.395, -9.961], [-6.449, 8.527, -9.867], [-0.034, 8.792, -8.491], [-4.336, 4.333, -8.456], [-8.631, 4.499, -8.459], [-0.07, 4.289, -8.336], [-4.259, 8.557, -8.318], [-0.007, 10.844, -6.891], [-4.322, 6.436, -6.845], [-4.328, 10.86, -6.936], [-0.01, 2.183, -6.838], [0.004, 6.55, -6.927], [2.162, 6.486, -5.35], [-2.162, 2.162, -5.35], [-2.162, 6.486, -5.35], [-2.162, 10.809, -5.35], [-6.486, 6.486, -5.35], [2.162, 8.647, -3.822], [-2.162, 4.324, -3.822], [-2.162, 8.647, -3.822], [-6.486, 4.324, -3.822], [-6.486, 8.647, -3.822], [-4.324, 8.647, -2.293], [0.0, 0.0, -2.293], [0.0, 4.324, -2.293], [0.0, 8.647, -2.293], [-4.324, 4.324, -2.293], [-4.324, 10.809, -0.764], [0.0, 2.162, -0.764], [0.0, 6.486, -0.764], [0.0, 10.809, -0.764], [-4.324, 6.486, -0.764], [-2.162, 6.486, 0.764], [-2.162, 10.809, 0.764], [-6.486, 6.486, 0.764], [2.162, 6.486, 0.764], [-2.162, 2.162, 0.764], [-2.162, 8.647, 2.293], [-6.486, 4.324, 2.293], [-6.486, 8.647, 2.293], [2.162, 8.647, 2.293], [-2.162, 4.324, 2.293], [0.0, 4.324, 3.822], [0.0, 8.647, 3.822], [-4.324, 4.324, 3.822], [-4.324, 8.647, 3.822], [-8.647, 4.324, 3.822], [0.0, 6.486, 5.35], [0.0, 10.809, 5.35], [-4.324, 6.486, 5.35], [-4.324, 10.809, 5.35], [0.0, 2.162, 5.35], [-6.487, 6.463, 6.903], [2.159, 6.627, 6.94], [-2.159, 2.033, 6.89], [-2.16, 6.504, 6.885], [-2.176, 10.803, 6.869], [-2.089, 4.276, 8.324], [-6.515, 4.283, 8.404], [-6.504, 8.678, 8.372], [-2.232, 8.666, 8.424], [2.314, 8.692, 8.55], [0.039, 8.825, 9.777], [-4.243, 4.201, 9.738], [-0.002, 4.477, 9.899], [-4.426, 8.406, 9.94], [-0.213, 6.717, 11.35], [-7.064, 4.471, 11.438], [-4.281, 6.211, 11.441], [-0.018, 10.835, 11.644], [-4.41, 10.41, 11.748], [0.248, 2.883, 11.936], [1.868, 6.772, 12.928], [-1.366, 8.636, 13.673], [-5.746, 7.596, 13.777], [-1.578, 1.4, 13.795], [-4.433, 4.13, 14.075], [-0.363, 5.155, 14.091], [-4.389, 11.096, 14.599], [-7.22, 4.922, 15.119], [1.43, 7.628, 15.154], [-2.864, 6.319, 15.355], [0.6, 10.128, 15.878], [0.624, 2.788, 15.911], [-3.63, 8.531, 15.961], [-2.101, 3.848, 17.041], [2.193, 5.223, 16.996], [-2.018, 11.064, 17.06], [-0.889, 7.586, 17.161], [3.366, 9.049, 17.165], [-5.257, 6.123, 17.155], [0.66, 2.801, 18.349], [-3.666, 8.622, 18.359], [0.658, 10.046, 18.307], [-0.076, 5.029, 19.067], [-4.425, 10.852, 19.006], [-4.405, 3.615, 19.074], [-7.149, 4.632, 20.156], [-2.822, 6.06, 20.139], [1.496, 7.506, 20.13], [-1.685, 9.847, 20.369], [-1.684, 2.627, 20.36], [-5.991, 8.39, 20.352], [-0.09, 5.067, 21.51], [-4.432, 10.866, 21.461], [-4.417, 3.646, 21.508], [-0.835, 7.31, 22.125], [3.469, 8.761, 22.166], [-5.162, 5.874, 22.182], [0.733, 2.557, 23.328], [-3.601, 8.328, 23.355], [0.747, 9.832, 23.369]]}}, {"contact_face": "(001)", "contact_strains_percent": [5.7, -3.0], "area_angstrom2": 74.8, "formula": "Ca23Si17Te37Zn32", "electron_barrier_eV": 0.6, "hole_barrier_eV": 1.35, "interface_energy_J_per_m2": -0.69, "rough_electron_barriers_at_the_semiconductors_upper_and_lower_faces_from_the_field_in_its_middle_eV": [0.08, 1.13], "k_mesh": [4, 2, 1], "largest_force_eV_per_angstrom": 0.028, "relaxation_settled": true, "thickest_mixed_layer_angstrom": 3.0, "contact_atoms": 40, "contact_atoms_over_3.6_angstrom_from_the_semiconductors": 23, "structure_from_the_learned_potential": {"lattice_angstrom": [[4.324, 4.324, 0.0], [-8.647, 8.647, 0.0], [0.303, 1.203, 40.656]], "species": ["Si", "Si", "Si", "Ca", "Ca", "Ca", "Si", "Te", "Zn", "Zn", "Te", "Ca", "Te", "Te", "Ca", "Te", "Ca", "Zn", "Zn", "Te", "Te", "Te", "Te", "Zn", "Zn", "Zn", "Zn", "Te", "Te", "Te", "Te", "Zn", "Zn", "Zn", "Zn", "Te", "Te", "Te", "Te", "Zn", "Zn", "Zn", "Zn", "Te", "Te", "Te", "Te", "Zn", "Zn", "Zn", "Zn", "Te", "Te", "Te", "Te", "Zn", "Zn", "Zn", "Zn", "Te", "Te", "Te", "Te", "Zn", "Zn", "Zn", "Zn", "Te", "Te", "Te", "Te", "Zn", "Zn", "Zn", "Zn", "Ca", "Te", "Te", "Ca", "Te", "Te", "Ca", "Ca", "Ca", "Si", "Ca", "Si", "Ca", "Si", "Si", "Ca", "Si", "Si", "Si", "Ca", "Ca", "Ca", "Ca", "Ca", "Ca", "Si", "Si", "Si", "Si", "Si", "Si", "Ca", "Ca", "Ca"], "cartesian_positions_angstrom": [[-5.362, 11.005, -16.577], [-1.52, 9.581, -16.577], [-1.684, 4.142, -16.581], [-0.094, 6.859, -16.504], [-4.283, 8.287, -16.428], [0.086, 1.572, -16.365], [-3.548, 5.466, -15.984], [1.848, 4.305, -15.763], [-2.922, 11.433, -15.52], [-6.317, 9.34, -14.593], [-3.8, 6.419, -13.628], [-1.655, 4.106, -13.445], [-4.056, 10.459, -13.202], [0.3, 1.743, -13.166], [-1.661, 8.608, -13.194], [0.406, 6.379, -13.081], [2.428, 3.922, -12.76], [-2.672, 10.856, -10.862], [1.772, 6.491, -10.675], [-2.142, 4.566, -10.053], [-6.492, 8.852, -10.016], [-2.151, 8.495, -10.029], [2.164, 4.178, -9.744], [-4.383, 8.591, -8.458], [-4.326, 4.364, -8.465], [-8.521, 8.656, -8.342], [-0.11, 4.321, -8.349], [-0.013, 2.169, -6.844], [-0.0, 6.524, -6.891], [-4.324, 6.476, -6.886], [-4.309, 10.77, -6.888], [-2.162, 10.809, -5.35], [2.162, 2.162, -5.35], [2.162, 6.486, -5.35], [-2.162, 6.486, -5.35], [-6.486, 8.647, -3.822], [2.162, 4.324, -3.822], [-2.162, 4.324, -3.822], [-2.162, 8.647, -3.822], [0.0, 8.647, -2.293], [-4.324, 8.647, -2.293], [4.324, 4.324, -2.293], [0.0, 4.324, -2.293], [-4.324, 6.486, -0.764], [-4.324, 10.809, -0.764], [0.0, 2.162, -0.764], [0.0, 6.486, -0.764], [2.162, 6.486, 0.764], [-2.162, 6.486, 0.764], [-2.162, 10.809, 0.764], [2.162, 2.162, 0.764], [-2.162, 4.324, 2.293], [-2.162, 8.647, 2.293], [-6.486, 8.647, 2.293], [2.162, 4.324, 2.293], [4.324, 4.324, 3.822], [0.0, 4.324, 3.822], [0.0, 8.647, 3.822], [-4.324, 8.647, 3.822], [0.0, 2.162, 5.35], [0.0, 6.486, 5.35], [-4.324, 6.486, 5.35], [-4.324, 10.809, 5.35], [-2.176, 10.85, 6.925], [2.205, 2.096, 6.878], [2.154, 6.538, 6.781], [-2.181, 6.514, 6.827], [-2.252, 4.317, 8.326], [2.377, 4.394, 8.328], [-2.311, 8.59, 8.431], [-6.449, 8.715, 8.682], [0.12, 3.79, 9.518], [-0.152, 8.172, 9.778], [-0.052, 1.341, 9.84], [-4.241, 8.048, 10.198], [2.518, 2.489, 11.033], [-0.079, 6.047, 11.396], [-4.474, 5.799, 11.513], [-1.861, 3.503, 11.638], [-0.214, 0.577, 12.407], [-4.2, 9.34, 12.751], [-6.569, 7.345, 13.419], [-2.598, 6.578, 13.824], [1.414, 5.262, 14.19], [-1.581, 3.832, 14.464], [-4.103, 9.741, 16.033], [-5.331, 6.741, 16.09], [0.318, 2.376, 16.097], [3.207, 3.775, 16.171], [-1.001, 5.323, 16.199], [-3.987, 4.004, 16.153], [2.719, 2.507, 18.158], [-1.598, 9.735, 18.063], [-1.546, 4.003, 18.152], [-7.265, 8.159, 18.012], [-2.946, 6.792, 18.039], [1.471, 5.303, 18.066], [0.303, 2.528, 20.127], [-4.047, 9.731, 20.059], [-4.033, 3.958, 20.038], [3.312, 3.861, 20.1], [-5.384, 6.744, 20.033], [-1.019, 5.375, 20.08], [2.779, 2.518, 22.063], [-1.586, 9.654, 21.992], [-1.615, 4.014, 22.052], [-7.166, 8.184, 22.045], [-2.965, 6.796, 21.883], [1.426, 5.33, 21.961]]}, "structure_relaxed_in_r2scan": {"lattice_angstrom": [[4.324, 4.324, 0.0], [-8.647, 8.647, 0.0], [0.345, 1.197, 40.626]], "species": ["Si", "Si", "Si", "Ca", "Ca", "Ca", "Si", "Te", "Zn", "Zn", "Te", "Ca", "Te", "Te", "Ca", "Te", "Ca", "Zn", "Zn", "Te", "Te", "Te", "Te", "Zn", "Zn", "Zn", "Zn", "Te", "Te", "Te", "Te", "Zn", "Zn", "Zn", "Zn", "Te", "Te", "Te", "Te", "Zn", "Zn", "Zn", "Zn", "Te", "Te", "Te", "Te", "Zn", "Zn", "Zn", "Zn", "Te", "Te", "Te", "Te", "Zn", "Zn", "Zn", "Zn", "Te", "Te", "Te", "Te", "Zn", "Zn", "Zn", "Zn", "Te", "Te", "Te", "Te", "Zn", "Zn", "Zn", "Zn", "Ca", "Te", "Te", "Ca", "Te", "Te", "Ca", "Ca", "Ca", "Si", "Ca", "Si", "Ca", "Si", "Si", "Ca", "Si", "Si", "Si", "Ca", "Ca", "Ca", "Ca", "Ca", "Ca", "Si", "Si", "Si", "Si", "Si", "Si", "Ca", "Ca", "Ca"], "cartesian_positions_angstrom": [[-5.365, 10.98, -16.518], [-1.515, 9.56, -16.527], [-1.683, 4.16, -16.648], [-0.138, 6.884, -16.508], [-4.276, 8.292, -16.365], [0.066, 1.598, -16.332], [-3.526, 5.509, -15.983], [1.833, 4.315, -15.784], [-2.954, 11.46, -15.54], [-6.356, 9.346, -14.604], [-3.803, 6.382, -13.58], [-1.663, 4.083, -13.524], [-4.065, 10.484, -13.222], [0.28, 1.73, -13.124], [-1.688, 8.613, -13.298], [0.372, 6.381, -13.036], [2.395, 3.921, -12.794], [-2.669, 10.859, -10.907], [1.779, 6.492, -10.704], [-2.136, 4.555, -10.016], [-6.481, 8.839, -9.998], [-2.15, 8.506, -10.024], [2.172, 4.182, -9.744], [-4.366, 8.587, -8.465], [-4.332, 4.362, -8.473], [-8.524, 8.653, -8.353], [-0.096, 4.312, -8.354], [-0.007, 2.162, -6.832], [-0.001, 6.52, -6.879], [-4.321, 6.474, -6.873], [-4.309, 10.769, -6.877], [-2.162, 10.809, -5.35], [2.162, 2.162, -5.35], [2.162, 6.486, -5.35], [-2.162, 6.486, -5.35], [-6.486, 8.647, -3.822], [2.162, 4.324, -3.822], [-2.162, 4.324, -3.822], [-2.162, 8.647, -3.822], [0.0, 8.647, -2.293], [-4.324, 8.647, -2.293], [4.324, 4.324, -2.293], [0.0, 4.324, -2.293], [-4.324, 6.486, -0.764], [-4.324, 10.809, -0.764], [0.0, 2.162, -0.764], [0.0, 6.486, -0.764], [2.162, 6.486, 0.764], [-2.162, 6.486, 0.764], [-2.162, 10.809, 0.764], [2.162, 2.162, 0.764], [-2.162, 4.324, 2.293], [-2.162, 8.647, 2.293], [-6.486, 8.647, 2.293], [2.162, 4.324, 2.293], [4.324, 4.324, 3.822], [0.0, 4.324, 3.822], [0.0, 8.647, 3.822], [-4.324, 8.647, 3.822], [0.0, 2.162, 5.35], [0.0, 6.486, 5.35], [-4.324, 6.486, 5.35], [-4.324, 10.809, 5.35], [-2.175, 10.858, 6.938], [2.217, 2.084, 6.89], [2.151, 6.53, 6.796], [-2.184, 6.508, 6.836], [-2.268, 4.313, 8.324], [2.375, 4.373, 8.324], [-2.32, 8.592, 8.424], [-6.459, 8.723, 8.668], [0.097, 3.802, 9.474], [-0.178, 8.156, 9.796], [-0.065, 1.343, 9.794], [-4.235, 8.091, 10.216], [2.398, 2.524, 11.17], [-0.045, 5.999, 11.361], [-4.49, 5.824, 11.488], [-1.891, 3.528, 11.672], [-0.225, 0.591, 12.365], [-4.226, 9.359, 12.716], [-6.606, 7.375, 13.456], [-2.722, 6.56, 13.908], [1.426, 5.295, 14.233], [-1.543, 3.861, 14.448], [-4.086, 9.721, 16.04], [-5.32, 6.714, 16.059], [0.3, 2.377, 16.112], [3.21, 3.75, 16.15], [-0.986, 5.361, 16.196], [-3.964, 3.975, 16.177], [2.738, 2.507, 18.152], [-1.566, 9.769, 18.066], [-1.536, 4.021, 18.132], [-7.257, 8.172, 18.002], [-2.934, 6.804, 18.056], [1.475, 5.303, 18.075], [0.313, 2.536, 20.129], [-4.004, 9.761, 20.066], [-4.012, 3.984, 20.056], [3.316, 3.858, 20.09], [-5.37, 6.778, 20.03], [-1.047, 5.364, 20.064], [2.801, 2.538, 22.085], [-1.573, 9.684, 21.995], [-1.602, 3.972, 22.023], [-7.132, 8.204, 22.059], [-2.902, 6.841, 21.881], [1.38, 5.348, 21.962]]}}], "notes_on_the_results": {"notes": ["in cells 1, 2, 3 and 4 the two interfaces together are rich in the semiconductor's anions, as the search could choose among a face's endings and add atoms; a real contact with fewer to draw on could have another barrier", "at electron barriers under 0.19 eV the Fermi level is inside r²SCAN's own conduction band, whose electrons may hold the barrier up", "in 3 of its 4 cells the two crystals have mixed, so the interface isn't abrupt: the barrier there is that of the mixed layer found, and not of the contact's own crystal and face, and the interface energy includes the heat of that reaction, as far as this thin cell and short search let it go", "the search could add or remove atoms at the chemical potentials given, as if from a reservoir, and the interface energy includes what that gained; had the two crystals been their only source, with pure elements left over, the same cells would give 0.06 J/m², or less if those elements reacted in turn", "the calculated gap is 0.2 to 0.4 eV narrower than the measured one"]}, "run_times": ["structure search with the learned potential PET-MAD, 5 runs (109 to 177 atoms): 536 to 1,870 s each on 16 vCPUs (AMD EPYC).", "r²SCAN relaxation in our DFT code (172 atoms): 221 s on 60 vCPUs (Intel Xeon).", "r²SCAN single point in our DFT code (172 atoms): 786 s on 60 vCPUs (Intel Xeon).", "r²SCAN relaxation in our DFT code, 3 runs (109 to 132 atoms): 156 to 338 s each on 16 vCPUs (AMD EPYC).", "r²SCAN single point in our DFT code, 2 runs (109 atoms): 112 to 114 s each on 16 vCPUs (AMD EPYC, Intel Xeon).", "r²SCAN single point in our DFT code (132 atoms): 261 s on 60 vCPUs (Intel Xeon)."]}